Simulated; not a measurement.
{"material": "amorphous La₀.₈Hf₀.₂O₁.₃₇N₀.₁₅ on 4H-SiC", "family": "amorphous insulators on GaN and silicon carbide", "design": {"channel": "4H-SiC", "host": "La", "guest": "Hf", "share": 0.2, "nitrogen": 0.1}, "what": "one periodic stack of partly crystallised La₀.₈Hf₀.₂O₁.₃₇N₀.₁₅ and 4H-SiC(0001), with two interfaces", "formula": "Hf7La28C120H24N6O59Si120", "method": "Quenched from the melt with the learned potential PET-MAD, and partly relaxed in r²SCAN with the channel's inner planes held. The barriers use this stack's line-up, HSE06 edges for the channel, and dielectric-dependent PBE0 edges for the vibrating glass. The channel is two mirrored halves, whose backs are capped with hydrogen and face each other across a gap.", "check_against_measurements": {"summary": "Barriers for holes were compared with 18 photoemission values from three groups, mostly of simple oxides on GaN. A change of insulator within one group's values was 0.63 eV off, against 1.03 eV for predicting no change, but among the metal oxides alone it was hardly better than predicting no change. Barriers for electrons failed the same check (1.6 eV off, no better than no change), and oxynitrides, the interface's own dipole and the other properties are unchecked.", "properties": {"barrier for holes": {"bar": "missed, with an error in a change of 0.63 eV, where 0.5 was allowed and predicting no change gives 1.03", "least_change_taken_as_resolved": "0.65 eV"}}, "failed": {"barrier for electrons": "an error in a change of 1.63 eV, against a bar of 0.50 and 1.60 for predicting no change"}}, "known_limit": "Against 12 measured cases on GaN and SiC, ten of this method's conduction edges were within about 0.8 eV, as often high as low. MgO's was about 3 eV too low, and that of an oxide of Al and Ti 1.5 eV too high. So a change in the barrier for electrons between insulators was no better than predicting none.", "caveats": ["By our own rule, a cell is partly crystallised if its cations' strongest Bragg peak is over half a perfect crystal's. Glassy ones have 0.15 to 0.4 of it, and some lie between.", "The hybrid's gaps of these glasses can miss those of real films by about 2 eV either way. Silica's is 9.9 eV against a measured 8.9 (Afanas'ev and Stesmans, 2000), and MgO's barriers on GaN are 2.3 eV for holes and 0.1 for electrons, against a measured 1.2 and 2.8 (Supardan and colleagues, 2019)."], "caution": "Some of these results are doubtful; see the notes after them.", "quench_ps": 13.8, "partly_crystallised": true, "strongest_bragg_peak_of_the_cations": 0.65, "barriers_ev": {"electrons": -0.53, "holes": 1.47}, "r2scan_gap_at_one_k_point_ev": 1.556, "largest_force_left_ev_angstrom": 0.375, "structure_from_learned_potential": {"lattice_angstrom": [[9.228, 5.328, 0.0], [-9.228, 5.328, 0.0], [0.0, 0.0, 45.882]], "sites_fractional": [["Si", 0.0057, 0.5055, 0.5979], ["Si", 0.1684, 0.8359, 0.5924], ["Si", 0.9987, 0.9977, 0.5971], ["Si", 0.1669, 0.3343, 0.6], ["Si", 0.3395, 0.6811, 0.5992], ["Si", 0.33, 0.1675, 0.5974], ["Si", 0.5095, 0.4992, 0.5991], ["Si", 0.669, 0.8292, 0.5988], ["Si", 0.4997, 0.006, 0.5974], ["Si", 0.6757, 0.3355, 0.5978], ["Si", 0.8429, 0.6675, 0.597], ["Si", 0.8307, 0.1606, 0.5977], ["C", 0.1698, 0.6683, 0.5826], ["C", 0.3343, 0.004, 0.5826], ["C", 0.1653, 0.1688, 0.5839], ["C", 0.338, 0.5044, 0.5869], ["C", 0.505, 0.8398, 0.5839], ["C", 0.503, 0.3313, 0.5844], ["C", 0.6719, 0.6644, 0.5838], ["C", 0.8334, 0.9975, 0.5834], ["C", 0.6688, 0.1675, 0.5833], ["C", 0.8388, 0.5008, 0.583], ["C", 0.0021, 0.8354, 0.582], ["C", 0.0005, 0.3336, 0.5852], ["Si", 0.1672, 0.6667, 0.542], ["Si", 0.3335, 0.0007, 0.5418], ["Si", 0.1662, 0.1676, 0.5428], ["Si", 0.3344, 0.501, 0.544], ["Si", 0.5011, 0.8345, 0.543], ["Si", 0.5007, 0.3332, 0.543], ["Si", 0.6672, 0.666, 0.5429], ["Si", 0.8329, 0.9995, 0.5427], ["Si", 0.6671, 0.1666, 0.5425], ["Si", 0.8339, 0.4998, 0.5424], ["Si", 0.9999, 0.8336, 0.5416], ["Si", 0.0001, 0.3332, 0.5433], ["C", 0.1667, 0.5, 0.5288], ["C", 0.3333, 0.8333, 0.5288], ["C", 0.1667, 1.0, 0.5288], ["C", 0.3333, 0.3333, 0.5288], ["C", 0.5, 0.6667, 0.5288], ["C", 0.5, 0.1667, 0.5288], ["C", 0.6667, 0.5, 0.5288], ["C", 0.8333, 0.8333, 0.5288], ["C", 0.6667, 1.0, 0.5288], ["C", 0.8333, 0.3333, 0.5288], ["C", 0.0, 0.6667, 0.5288], ["C", 0.0, 0.1667, 0.5288], ["Si", 0.1667, 0.5, 0.4875], ["Si", 0.3333, 0.8333, 0.4875], ["Si", 0.1667, 1.0, 0.4875], ["Si", 0.3333, 0.3333, 0.4875], ["Si", 0.5, 0.6667, 0.4875], ["Si", 0.5, 0.1667, 0.4875], ["Si", 0.6667, 0.5, 0.4875], ["Si", 0.8333, 0.8333, 0.4875], ["Si", 0.6667, 1.0, 0.4875], ["Si", 0.8333, 0.3333, 0.4875], ["Si", 0.0, 0.6667, 0.4875], ["Si", 0.0, 0.1667, 0.4875], ["C", 0.1667, 0.6667, 0.4738], ["C", 0.3333, 0.0, 0.4738], ["C", 0.1667, 0.1667, 0.4738], ["C", 0.3333, 0.5, 0.4738], ["C", 0.5, 0.8333, 0.4738], ["C", 0.5, 0.3333, 0.4738], ["C", 0.6667, 0.6667, 0.4738], ["C", 0.8333, 0.0, 0.4738], ["C", 0.6667, 0.1667, 0.4738], ["C", 0.8333, 0.5, 0.4738], ["C", 0.0, 0.8333, 0.4738], ["C", 0.0, 0.3333, 0.4738], ["Si", 0.1667, 0.6667, 0.4326], ["Si", 0.3333, 0.0, 0.4326], ["Si", 0.1667, 0.1667, 0.4326], ["Si", 0.3333, 0.5, 0.4326], ["Si", 0.5, 0.8333, 0.4326], ["Si", 0.5, 0.3333, 0.4326], ["Si", 0.6667, 0.6667, 0.4326], ["Si", 0.8333, 0.0, 0.4326], ["Si", 0.6667, 0.1667, 0.4326], ["Si", 0.8333, 0.5, 0.4326], ["Si", 0.0, 0.8333, 0.4326], ["Si", 0.0, 0.3333, 0.4326], ["C", 1.0, 0.5, 0.419], ["C", 0.1667, 0.8333, 0.419], ["C", 0.0, 0.0, 0.419], ["C", 0.1667, 0.3333, 0.419], ["C", 0.3333, 0.6667, 0.419], ["C", 0.3333, 0.1667, 0.419], ["C", 0.5, 0.5, 0.419], ["C", 0.6667, 0.8333, 0.419], ["C", 0.5, 1.0, 0.419], ["C", 0.6667, 0.3333, 0.419], ["C", 0.8333, 0.6667, 0.419], ["C", 0.8333, 0.1667, 0.419], ["Si", 1.0, 0.5, 0.3778], ["Si", 0.1667, 0.8333, 0.3778], ["Si", 0.0, 0.0, 0.3778], ["Si", 0.1667, 0.3333, 0.3778], ["Si", 0.3333, 0.6667, 0.3778], ["Si", 0.3333, 0.1667, 0.3778], ["Si", 0.5, 0.5, 0.3778], ["Si", 0.6667, 0.8333, 0.3778], ["Si", 0.5, 1.0, 0.3778], ["Si", 0.6667, 0.3333, 0.3778], ["Si", 0.8333, 0.6667, 0.3778], ["Si", 0.8333, 0.1667, 0.3778], ["C", 0.1667, 0.6667, 0.364], ["C", 0.3333, 0.0, 0.364], ["C", 0.1667, 0.1667, 0.364], ["C", 0.3333, 0.5, 0.364], ["C", 0.5, 0.8333, 0.364], ["C", 0.5, 0.3333, 0.364], ["C", 0.6667, 0.6667, 0.364], ["C", 0.8333, 0.0, 0.364], ["C", 0.6667, 0.1667, 0.364], ["C", 0.8333, 0.5, 0.364], ["C", 0.0, 0.8333, 0.364], ["C", 0.0, 0.3333, 0.364], ["H", 0.1667, 0.6667, 0.3407], ["H", 0.3333, 0.0, 0.3407], ["H", 0.1667, 0.1667, 0.3407], ["H", 0.3333, 0.5, 0.3407], ["H", 0.5, 0.8333, 0.3407], ["H", 0.5, 0.3333, 0.3407], ["H", 0.6667, 0.6667, 0.3407], ["H", 0.8333, 0.0, 0.3407], ["H", 0.6667, 0.1667, 0.3407], ["H", 0.8333, 0.5, 0.3407], ["H", 0.0, 0.8333, 0.3407], ["H", 0.0, 0.3333, 0.3407], ["Si", 0.0036, 0.5031, 0.9984], ["Si", 0.1653, 0.8334, 0.0008], ["Si", 0.0003, 0.0025, 0.0013], ["Si", 0.1603, 0.3299, 0.999], ["Si", 0.3334, 0.6754, 0.9998], ["Si", 0.331, 0.1679, 0.9988], ["Si", 0.4996, 0.5076, 0.9974], ["Si", 0.669, 0.844, 0.9995], ["Si", 0.4965, 0.0072, 0.0025], ["Si", 0.6606, 0.3344, 0.9989], ["Si", 0.8315, 0.6706, 0.9986], ["Si", 0.8276, 0.175, 0.0017], ["C", 0.1651, 0.6679, 0.0142], ["C", 0.3291, 0.0026, 0.0145], ["C", 0.167, 0.169, 0.0137], ["C", 0.3304, 0.5023, 0.0116], ["C", 0.5011, 0.84, 0.014], ["C", 0.4969, 0.3384, 0.0123], ["C", 0.6662, 0.6724, 0.0125], ["C", 0.8343, 0.0075, 0.0138], ["C", 0.6618, 0.1723, 0.0152], ["C", 0.8324, 0.502, 0.0112], ["C", 0.997, 0.8332, 0.0137], ["C", 0.9994, 0.3371, 0.0139], ["Si", 0.1662, 0.6663, 0.0549], ["Si", 0.3324, 0.0006, 0.0553], ["Si", 0.1672, 0.1674, 0.0548], ["Si", 0.3329, 0.5, 0.0539], ["Si", 0.5003, 0.8342, 0.055], ["Si", 0.4993, 0.3344, 0.0541], ["Si", 0.6666, 0.6675, 0.0543], ["Si", 0.8334, 0.0011, 0.055], ["Si", 0.6658, 0.168, 0.0556], ["Si", 0.8333, 0.5004, 0.0539], ["Si", 0.999, 0.8327, 0.0549], ["Si", 0.0005, 0.3345, 0.0549], ["C", 0.1667, 0.5, 0.0685], ["C", 0.3333, 0.8333, 0.0685], ["C", 0.1667, 1.0, 0.0685], ["C", 0.3333, 0.3333, 0.0685], ["C", 0.5, 0.6667, 0.0685], ["C", 0.5, 0.1667, 0.0685], ["C", 0.6667, 0.5, 0.0685], ["C", 0.8333, 0.8333, 0.0685], ["C", 0.6667, 1.0, 0.0685], ["C", 0.8333, 0.3333, 0.0685], ["C", 0.0, 0.6667, 0.0685], ["C", 0.0, 0.1667, 0.0685], ["Si", 0.1667, 0.5, 0.1098], ["Si", 0.3333, 0.8333, 0.1098], ["Si", 0.1667, 1.0, 0.1098], ["Si", 0.3333, 0.3333, 0.1098], ["Si", 0.5, 0.6667, 0.1098], ["Si", 0.5, 0.1667, 0.1098], ["Si", 0.6667, 0.5, 0.1098], ["Si", 0.8333, 0.8333, 0.1098], ["Si", 0.6667, 1.0, 0.1098], ["Si", 0.8333, 0.3333, 0.1098], ["Si", 0.0, 0.6667, 0.1098], ["Si", 0.0, 0.1667, 0.1098], ["C", 0.1667, 0.6667, 0.1235], ["C", 0.3333, 0.0, 0.1235], ["C", 0.1667, 0.1667, 0.1235], ["C", 0.3333, 0.5, 0.1235], ["C", 0.5, 0.8333, 0.1235], ["C", 0.5, 0.3333, 0.1235], ["C", 0.6667, 0.6667, 0.1235], ["C", 0.8333, 0.0, 0.1235], ["C", 0.6667, 0.1667, 0.1235], ["C", 0.8333, 0.5, 0.1235], ["C", 0.0, 0.8333, 0.1235], ["C", 0.0, 0.3333, 0.1235], ["Si", 0.1667, 0.6667, 0.1646], ["Si", 0.3333, 0.0, 0.1646], ["Si", 0.1667, 0.1667, 0.1646], ["Si", 0.3333, 0.5, 0.1646], ["Si", 0.5, 0.8333, 0.1646], ["Si", 0.5, 0.3333, 0.1646], ["Si", 0.6667, 0.6667, 0.1646], ["Si", 0.8333, 0.0, 0.1646], ["Si", 0.6667, 0.1667, 0.1646], ["Si", 0.8333, 0.5, 0.1646], ["Si", 0.0, 0.8333, 0.1646], ["Si", 0.0, 0.3333, 0.1646], ["C", 1.0, 0.5, 0.1782], ["C", 0.1667, 0.8333, 0.1782], ["C", 0.0, 0.0, 0.1782], ["C", 0.1667, 0.3333, 0.1782], ["C", 0.3333, 0.6667, 0.1782], ["C", 0.3333, 0.1667, 0.1782], ["C", 0.5, 0.5, 0.1782], ["C", 0.6667, 0.8333, 0.1782], ["C", 0.5, 1.0, 0.1782], ["C", 0.6667, 0.3333, 0.1782], ["C", 0.8333, 0.6667, 0.1782], ["C", 0.8333, 0.1667, 0.1782], ["Si", 1.0, 0.5, 0.2195], ["Si", 0.1667, 0.8333, 0.2195], ["Si", 0.0, 0.0, 0.2195], ["Si", 0.1667, 0.3333, 0.2195], ["Si", 0.3333, 0.6667, 0.2195], ["Si", 0.3333, 0.1667, 0.2195], ["Si", 0.5, 0.5, 0.2195], ["Si", 0.6667, 0.8333, 0.2195], ["Si", 0.5, 1.0, 0.2195], ["Si", 0.6667, 0.3333, 0.2195], ["Si", 0.8333, 0.6667, 0.2195], ["Si", 0.8333, 0.1667, 0.2195], ["C", 0.1667, 0.6667, 0.2333], ["C", 0.3333, 0.0, 0.2333], ["C", 0.1667, 0.1667, 0.2333], ["C", 0.3333, 0.5, 0.2333], ["C", 0.5, 0.8333, 0.2333], ["C", 0.5, 0.3333, 0.2333], ["C", 0.6667, 0.6667, 0.2333], ["C", 0.8333, 0.0, 0.2333], ["C", 0.6667, 0.1667, 0.2333], ["C", 0.8333, 0.5, 0.2333], ["C", 0.0, 0.8333, 0.2333], ["C", 0.0, 0.3333, 0.2333], ["H", 0.1667, 0.6667, 0.2566], ["H", 0.3333, 0.0, 0.2566], ["H", 0.1667, 0.1667, 0.2566], ["H", 0.3333, 0.5, 0.2566], ["H", 0.5, 0.8333, 0.2566], ["H", 0.5, 0.3333, 0.2566], ["H", 0.6667, 0.6667, 0.2566], ["H", 0.8333, 0.0, 0.2566], ["H", 0.6667, 0.1667, 0.2566], ["H", 0.8333, 0.5, 0.2566], ["H", 0.0, 0.8333, 0.2566], ["H", 0.0, 0.3333, 0.2566], ["La", 0.0948, 0.9125, 0.9308], ["O", 0.0144, 0.5029, 0.9624], ["La", 0.8332, 0.4843, 0.9295], ["O", 0.3341, 0.1584, 0.963], ["O", 0.0237, 0.525, 0.6333], ["O", 0.5013, 0.7132, 0.9123], ["Hf", 0.5061, 0.8626, 0.9429], ["O", 0.3134, 0.0834, 0.9043], ["O", 0.6449, 0.3246, 0.9627], ["N", 0.3704, 0.5172, 0.7506], ["O", 0.9176, 0.2385, 0.8209], ["O", 0.0249, 0.8946, 0.7673], ["O", 0.6198, 0.304, 0.9041], ["O", 0.1702, 0.568, 0.8849], ["O", 0.8441, 0.8813, 0.9135], ["La", 0.3664, 0.5439, 0.6616], ["La", 0.6228, 0.982, 0.8007], ["O", 0.7933, 0.9134, 0.7921], ["O", 0.2046, 0.7804, 0.7449], ["O", 0.4876, 0.0255, 0.6325], ["La", 0.2499, 0.019, 0.7381], ["O", 0.513, 0.5287, 0.9614], ["O", 0.3356, 0.3459, 0.6991], ["O", 0.2598, 0.8201, 0.8522], ["O", 0.5058, 0.2017, 0.8426], ["La", 0.0944, 0.3379, 0.86], ["O", 0.9503, 0.8486, 0.7031], ["Hf", 0.4831, 0.16, 0.9342], ["O", 0.6921, 0.2458, 0.7914], ["O", 0.2825, 0.0039, 0.6895], ["Hf", 0.4853, 0.2372, 0.7952], ["O", 0.295, 0.2363, 0.8059], ["La", 0.7956, 0.6914, 0.7985], ["O", 0.6406, 0.679, 0.8406], ["O", 0.8246, 0.6711, 0.9616], ["N", 0.3373, 0.7133, 0.6357], ["La", 0.402, 0.5139, 0.8015], ["La", 0.5739, 0.4486, 0.8631], ["La", 0.8975, 0.3342, 0.6653], ["O", 0.3706, 0.0136, 0.7906], ["O", 0.3507, 0.47, 0.8545], ["La", 0.6861, 0.1697, 0.8731], ["O", 0.8771, 0.674, 0.6316], ["O", 0.0157, 0.168, 0.7554], ["O", 0.9945, 0.9811, 0.6322], ["O", 0.9162, 0.2605, 0.8963], ["O", 0.928, 0.5651, 0.7826], ["O", 0.0943, 0.5373, 0.8262], ["La", 0.2214, 0.5115, 0.9342], ["O", 0.6637, 0.1805, 0.6876], ["O", 0.8168, 0.1454, 0.6332], ["La", 0.9326, 0.6454, 0.7325], ["O", 0.1404, 0.3115, 0.9632], ["O", 0.0058, 0.0025, 0.9658], ["La", 0.75, 0.7, 0.6667], ["O", 0.7105, 0.6392, 0.7493], ["La", 0.1864, 0.7639, 0.6599], ["La", 0.6088, 0.9512, 0.6626], ["O", 0.6964, 0.5908, 0.902], ["Hf", 0.6693, 0.6923, 0.9358], ["La", 0.0408, 0.0948, 0.7997], ["Hf", 0.5093, 0.4518, 0.73], ["La", 0.4234, 0.7248, 0.8635], ["Hf", 0.055, 0.6527, 0.8628], ["O", 0.5892, 0.4538, 0.8068], ["La", 0.1261, 0.3724, 0.7265], ["O", 0.6533, 0.4759, 0.6976], ["N", 0.3378, 0.698, 0.963], ["La", 0.2638, 0.0455, 0.855], ["O", 0.4948, 0.0218, 0.9664], ["O", 0.999, 0.7851, 0.8371], ["O", 0.5232, 0.4882, 0.6348], ["O", 0.541, 0.0191, 0.9118], ["O", 0.1629, 0.3303, 0.6361], ["N", 0.4859, 0.2669, 0.7494], ["La", 0.1224, 0.1154, 0.6686], ["O", 0.9746, 0.1843, 0.6942], ["La", 0.8381, 0.9364, 0.7367], ["La", 0.906, 0.1085, 0.9366], ["O", 0.1643, 0.8299, 0.9657], ["La", 0.8299, 0.8681, 0.865], ["La", 0.6944, 0.2308, 0.7358], ["La", 0.412, 0.7427, 0.7334], ["O", 0.6964, 0.3403, 0.6331], ["O", 0.6344, 0.9827, 0.7473], ["O", 0.6468, 0.9493, 0.8532], ["O", 0.8116, 0.1894, 0.9669], ["O", 0.5641, 0.7463, 0.6965], ["O", 0.2259, 0.606, 0.6942], ["Hf", 0.8809, 0.404, 0.812], ["O", 0.0011, 0.6983, 0.9005], ["O", 0.0606, 0.0896, 0.8554], ["N", 0.6758, 0.8626, 0.9618], ["O", 0.4123, 0.7466, 0.801], ["La", 0.5067, 0.2537, 0.6657], ["O", 0.3155, 0.1622, 0.6327], ["La", 0.1941, 0.7663, 0.7968], ["N", 0.6663, 0.8134, 0.6352], ["O", 0.8375, 0.4607, 0.8507], ["O", 0.9189, 0.4199, 0.721]]}, "structure_after_r2scan": {"lattice_angstrom": [[9.228, 5.328, 0.0], [-9.228, 5.328, 0.0], [0.0, 0.0, 45.882]], "sites_fractional": [["Si", 0.0018, 0.4981, 0.5982], ["Si", 0.1673, 0.8344, 0.5872], ["Si", 0.0007, 0.998, 0.596], ["Si", 0.1659, 0.3296, 0.598], ["Si", 0.3415, 0.676, 0.6], ["Si", 0.3301, 0.1668, 0.5972], ["Si", 0.5052, 0.498, 0.5993], ["Si", 0.6744, 0.8289, 0.5993], ["Si", 0.5007, 0.0035, 0.5975], ["Si", 0.6729, 0.3337, 0.5983], ["Si", 0.8441, 0.6653, 0.5973], ["Si", 0.8301, 0.1588, 0.598], ["C", 0.1694, 0.6665, 0.5841], ["C", 0.3344, 0.0019, 0.5828], ["C", 0.1667, 0.1664, 0.5829], ["C", 0.3363, 0.502, 0.586], ["C", 0.5063, 0.8371, 0.5847], ["C", 0.5021, 0.3311, 0.5847], ["C", 0.6718, 0.6624, 0.5844], ["C", 0.8348, 0.9973, 0.5833], ["C", 0.6679, 0.1664, 0.5836], ["C", 0.8375, 0.498, 0.5834], ["C", 0.0009, 0.8332, 0.5814], ["C", 0.9995, 0.3305, 0.5847], ["Si", 0.1669, 0.6658, 0.5417], ["Si", 0.3342, 0.0011, 0.5412], ["Si", 0.1665, 0.1674, 0.5423], ["Si", 0.3347, 0.5009, 0.5437], ["Si", 0.5021, 0.8341, 0.5434], ["Si", 0.5006, 0.3336, 0.5432], ["Si", 0.6671, 0.6653, 0.5432], ["Si", 0.833, 0.9997, 0.5426], ["Si", 0.6673, 0.1665, 0.5428], ["Si", 0.8332, 0.4987, 0.5426], ["Si", 0.9989, 0.8332, 0.5407], ["Si", 0.9989, 0.3321, 0.5431], ["C", 0.1667, 0.5, 0.5288], ["C", 0.3333, 0.8333, 0.5288], ["C", 0.1667, 1.0, 0.5288], ["C", 0.3333, 0.3333, 0.5288], ["C", 0.5, 0.6667, 0.5288], ["C", 0.5, 0.1667, 0.5288], ["C", 0.6667, 0.5, 0.5288], ["C", 0.8333, 0.8333, 0.5288], ["C", 0.6667, 1.0, 0.5288], ["C", 0.8333, 0.3333, 0.5288], ["C", 0.0, 0.6667, 0.5288], ["C", 0.0, 0.1667, 0.5288], ["Si", 0.1667, 0.5, 0.4875], ["Si", 0.3333, 0.8333, 0.4875], ["Si", 0.1667, 1.0, 0.4875], ["Si", 0.3333, 0.3333, 0.4875], ["Si", 0.5, 0.6667, 0.4875], ["Si", 0.5, 0.1667, 0.4875], ["Si", 0.6667, 0.5, 0.4875], ["Si", 0.8333, 0.8333, 0.4875], ["Si", 0.6667, 1.0, 0.4875], ["Si", 0.8333, 0.3333, 0.4875], ["Si", 0.0, 0.6667, 0.4875], ["Si", 0.0, 0.1667, 0.4875], ["C", 0.1667, 0.6667, 0.4738], ["C", 0.3333, 0.0, 0.4738], ["C", 0.1667, 0.1667, 0.4738], ["C", 0.3333, 0.5, 0.4738], ["C", 0.5, 0.8333, 0.4738], ["C", 0.5, 0.3333, 0.4738], ["C", 0.6667, 0.6667, 0.4738], ["C", 0.8333, 0.0, 0.4738], ["C", 0.6667, 0.1667, 0.4738], ["C", 0.8333, 0.5, 0.4738], ["C", 0.0, 0.8333, 0.4738], ["C", 0.0, 0.3333, 0.4738], ["Si", 0.1667, 0.6667, 0.4326], ["Si", 0.3333, 0.0, 0.4326], ["Si", 0.1667, 0.1667, 0.4326], ["Si", 0.3333, 0.5, 0.4326], ["Si", 0.5, 0.8333, 0.4326], ["Si", 0.5, 0.3333, 0.4326], ["Si", 0.6667, 0.6667, 0.4326], ["Si", 0.8333, 0.0, 0.4326], ["Si", 0.6667, 0.1667, 0.4326], ["Si", 0.8333, 0.5, 0.4326], ["Si", 0.0, 0.8333, 0.4326], ["Si", 0.0, 0.3333, 0.4326], ["C", 1.0, 0.5, 0.419], ["C", 0.1667, 0.8333, 0.419], ["C", 0.0, 0.0, 0.419], ["C", 0.1667, 0.3333, 0.419], ["C", 0.3333, 0.6667, 0.419], ["C", 0.3333, 0.1667, 0.419], ["C", 0.5, 0.5, 0.419], ["C", 0.6667, 0.8333, 0.419], ["C", 0.5, 1.0, 0.419], ["C", 0.6667, 0.3333, 0.419], ["C", 0.8333, 0.6667, 0.419], ["C", 0.8333, 0.1667, 0.419], ["Si", 1.0, 0.5, 0.3778], ["Si", 0.1667, 0.8333, 0.3778], ["Si", 0.0, 0.0, 0.3778], ["Si", 0.1667, 0.3333, 0.3778], ["Si", 0.3333, 0.6667, 0.3778], ["Si", 0.3333, 0.1667, 0.3778], ["Si", 0.5, 0.5, 0.3778], ["Si", 0.6667, 0.8333, 0.3778], ["Si", 0.5, 1.0, 0.3778], ["Si", 0.6667, 0.3333, 0.3778], ["Si", 0.8333, 0.6667, 0.3778], ["Si", 0.8333, 0.1667, 0.3778], ["C", 0.1667, 0.6667, 0.364], ["C", 0.3333, 0.0, 0.364], ["C", 0.1667, 0.1667, 0.364], ["C", 0.3333, 0.5, 0.364], ["C", 0.5, 0.8333, 0.364], ["C", 0.5, 0.3333, 0.364], ["C", 0.6667, 0.6667, 0.364], ["C", 0.8333, 0.0, 0.364], ["C", 0.6667, 0.1667, 0.364], ["C", 0.8333, 0.5, 0.364], ["C", 0.0, 0.8333, 0.364], ["C", 0.0, 0.3333, 0.364], ["H", 0.1667, 0.6667, 0.3407], ["H", 0.3333, 0.0, 0.3407], ["H", 0.1667, 0.1667, 0.3407], ["H", 0.3333, 0.5, 0.3407], ["H", 0.5, 0.8333, 0.3407], ["H", 0.5, 0.3333, 0.3407], ["H", 0.6667, 0.6667, 0.3407], ["H", 0.8333, 0.0, 0.3407], ["H", 0.6667, 0.1667, 0.3407], ["H", 0.8333, 0.5, 0.3407], ["H", 0.0, 0.8333, 0.3407], ["H", 0.0, 0.3333, 0.3407], ["Si", 0.0028, 0.5004, 0.9988], ["Si", 0.1658, 0.8316, 0.0013], ["Si", 0.001, 0.9984, 0.0012], ["Si", 0.1581, 0.3252, 0.9999], ["Si", 0.331, 0.6709, 0.0002], ["Si", 0.3303, 0.1657, 0.9995], ["Si", 0.4973, 0.503, 0.9983], ["Si", 0.6682, 0.8405, 0.9994], ["Si", 0.4958, 0.0034, 0.0027], ["Si", 0.6575, 0.3297, 0.9995], ["Si", 0.8307, 0.6668, 0.9993], ["Si", 0.8272, 0.1736, 0.001], ["C", 0.1642, 0.6656, 0.0145], ["C", 0.3295, 0.0007, 0.0148], ["C", 0.1658, 0.1653, 0.014], ["C", 0.3285, 0.4985, 0.012], ["C", 0.5001, 0.8365, 0.0141], ["C", 0.4958, 0.3357, 0.013], ["C", 0.6654, 0.6694, 0.0127], ["C", 0.8345, 0.0054, 0.0132], ["C", 0.6614, 0.1687, 0.0151], ["C", 0.8308, 0.4983, 0.0114], ["C", 0.9967, 0.8301, 0.014], ["C", 0.9979, 0.3344, 0.0141], ["Si", 0.166, 0.6659, 0.055], ["Si", 0.3325, 0.0002, 0.0553], ["Si", 0.1669, 0.1666, 0.0549], ["Si", 0.3322, 0.4993, 0.0541], ["Si", 0.5001, 0.8337, 0.055], ["Si", 0.499, 0.3339, 0.0544], ["Si", 0.6665, 0.6672, 0.0543], ["Si", 0.8336, 0.0011, 0.0546], ["Si", 0.6658, 0.1673, 0.0555], ["Si", 0.833, 0.4996, 0.054], ["Si", 0.9991, 0.8322, 0.055], ["Si", 0.0, 0.3339, 0.0549], ["C", 0.1667, 0.5, 0.0685], ["C", 0.3333, 0.8333, 0.0685], ["C", 0.1667, 1.0, 0.0685], ["C", 0.3333, 0.3333, 0.0685], ["C", 0.5, 0.6667, 0.0685], ["C", 0.5, 0.1667, 0.0685], ["C", 0.6667, 0.5, 0.0685], ["C", 0.8333, 0.8333, 0.0685], ["C", 0.6667, 1.0, 0.0685], ["C", 0.8333, 0.3333, 0.0685], ["C", 0.0, 0.6667, 0.0685], ["C", 0.0, 0.1667, 0.0685], ["Si", 0.1667, 0.5, 0.1098], ["Si", 0.3333, 0.8333, 0.1098], ["Si", 0.1667, 1.0, 0.1098], ["Si", 0.3333, 0.3333, 0.1098], ["Si", 0.5, 0.6667, 0.1098], ["Si", 0.5, 0.1667, 0.1098], ["Si", 0.6667, 0.5, 0.1098], ["Si", 0.8333, 0.8333, 0.1098], ["Si", 0.6667, 1.0, 0.1098], ["Si", 0.8333, 0.3333, 0.1098], ["Si", 0.0, 0.6667, 0.1098], ["Si", 0.0, 0.1667, 0.1098], ["C", 0.1667, 0.6667, 0.1235], ["C", 0.3333, 0.0, 0.1235], ["C", 0.1667, 0.1667, 0.1235], ["C", 0.3333, 0.5, 0.1235], ["C", 0.5, 0.8333, 0.1235], ["C", 0.5, 0.3333, 0.1235], ["C", 0.6667, 0.6667, 0.1235], ["C", 0.8333, 0.0, 0.1235], ["C", 0.6667, 0.1667, 0.1235], ["C", 0.8333, 0.5, 0.1235], ["C", 0.0, 0.8333, 0.1235], ["C", 0.0, 0.3333, 0.1235], ["Si", 0.1667, 0.6667, 0.1646], ["Si", 0.3333, 0.0, 0.1646], ["Si", 0.1667, 0.1667, 0.1646], ["Si", 0.3333, 0.5, 0.1646], ["Si", 0.5, 0.8333, 0.1646], ["Si", 0.5, 0.3333, 0.1646], ["Si", 0.6667, 0.6667, 0.1646], ["Si", 0.8333, 0.0, 0.1646], ["Si", 0.6667, 0.1667, 0.1646], ["Si", 0.8333, 0.5, 0.1646], ["Si", 0.0, 0.8333, 0.1646], ["Si", 0.0, 0.3333, 0.1646], ["C", 1.0, 0.5, 0.1782], ["C", 0.1667, 0.8333, 0.1782], ["C", 0.0, 0.0, 0.1782], ["C", 0.1667, 0.3333, 0.1782], ["C", 0.3333, 0.6667, 0.1782], ["C", 0.3333, 0.1667, 0.1782], ["C", 0.5, 0.5, 0.1782], ["C", 0.6667, 0.8333, 0.1782], ["C", 0.5, 1.0, 0.1782], ["C", 0.6667, 0.3333, 0.1782], ["C", 0.8333, 0.6667, 0.1782], ["C", 0.8333, 0.1667, 0.1782], ["Si", 1.0, 0.5, 0.2195], ["Si", 0.1667, 0.8333, 0.2195], ["Si", 0.0, 0.0, 0.2195], ["Si", 0.1667, 0.3333, 0.2195], ["Si", 0.3333, 0.6667, 0.2195], ["Si", 0.3333, 0.1667, 0.2195], ["Si", 0.5, 0.5, 0.2195], ["Si", 0.6667, 0.8333, 0.2195], ["Si", 0.5, 1.0, 0.2195], ["Si", 0.6667, 0.3333, 0.2195], ["Si", 0.8333, 0.6667, 0.2195], ["Si", 0.8333, 0.1667, 0.2195], ["C", 0.1667, 0.6667, 0.2333], ["C", 0.3333, 0.0, 0.2333], ["C", 0.1667, 0.1667, 0.2333], ["C", 0.3333, 0.5, 0.2333], ["C", 0.5, 0.8333, 0.2333], ["C", 0.5, 0.3333, 0.2333], ["C", 0.6667, 0.6667, 0.2333], ["C", 0.8333, 0.0, 0.2333], ["C", 0.6667, 0.1667, 0.2333], ["C", 0.8333, 0.5, 0.2333], ["C", 0.0, 0.8333, 0.2333], ["C", 0.0, 0.3333, 0.2333], ["H", 0.1667, 0.6667, 0.2566], ["H", 0.3333, 0.0, 0.2566], ["H", 0.1667, 0.1667, 0.2566], ["H", 0.3333, 0.5, 0.2566], ["H", 0.5, 0.8333, 0.2566], ["H", 0.5, 0.3333, 0.2566], ["H", 0.6667, 0.6667, 0.2566], ["H", 0.8333, 0.0, 0.2566], ["H", 0.6667, 0.1667, 0.2566], ["H", 0.8333, 0.5, 0.2566], ["H", 0.0, 0.8333, 0.2566], ["H", 0.0, 0.3333, 0.2566], ["La", 0.0788, 0.8812, 0.9306], ["O", 0.0139, 0.4992, 0.9628], ["La", 0.823, 0.4679, 0.9319], ["O", 0.3337, 0.1573, 0.9638], ["O", 0.0181, 0.509, 0.6338], ["O", 0.4972, 0.6999, 0.9128], ["Hf", 0.5003, 0.8507, 0.9428], ["O", 0.2962, 0.0649, 0.9058], ["O", 0.6363, 0.314, 0.9636], ["N", 0.3609, 0.4868, 0.7488], ["O", 0.9239, 0.1984, 0.813], ["O", 0.0023, 0.8264, 0.7691], ["O", 0.6161, 0.2821, 0.9053], ["O", 0.1462, 0.5104, 0.8855], ["O", 0.8417, 0.8612, 0.9139], ["La", 0.3215, 0.5003, 0.6636], ["La", 0.6199, 0.9497, 0.8003], ["O", 0.7823, 0.8705, 0.7922], ["O", 0.2022, 0.7609, 0.7451], ["O", 0.4824, 0.0166, 0.6326], ["La", 0.217, 0.9851, 0.7371], ["O", 0.5067, 0.5199, 0.9624], ["O", 0.3601, 0.3242, 0.6959], ["O", 0.2506, 0.7739, 0.8543], ["O", 0.4841, 0.1769, 0.8442], ["La", 0.0902, 0.2938, 0.8569], ["O", 0.9276, 0.7971, 0.7036], ["Hf", 0.4708, 0.1438, 0.9353], ["O", 0.6689, 0.2046, 0.7941], ["O", 0.2665, 0.9825, 0.6888], ["Hf", 0.4633, 0.2079, 0.7969], ["O", 0.2801, 0.2332, 0.8026], ["La", 0.7903, 0.65, 0.8015], ["O", 0.6406, 0.658, 0.8433], ["O", 0.8237, 0.6642, 0.9621], ["N", 0.3394, 0.6998, 0.6369], ["La", 0.3954, 0.4911, 0.8003], ["La", 0.5617, 0.4238, 0.8651], ["La", 0.8849, 0.3193, 0.667], ["O", 0.3228, 0.9876, 0.7968], ["O", 0.3469, 0.4398, 0.8558], ["La", 0.6676, 0.1416, 0.8735], ["O", 0.8864, 0.6755, 0.6316], ["O", 0.0258, 0.0929, 0.7478], ["O", 0.0025, 0.9777, 0.6307], ["O", 0.8928, 0.1697, 0.8892], ["O", 0.9141, 0.5158, 0.782], ["O", 0.0894, 0.4941, 0.825], ["La", 0.2235, 0.4982, 0.9356], ["O", 0.6534, 0.1428, 0.6886], ["O", 0.8134, 0.1415, 0.6334], ["La", 0.9201, 0.601, 0.7326], ["O", 0.1362, 0.3019, 0.9642], ["O", 0.0082, 0.9912, 0.9658], ["La", 0.7274, 0.6614, 0.6654], ["O", 0.6978, 0.6028, 0.7508], ["La", 0.1752, 0.745, 0.6592], ["La", 0.5875, 0.9157, 0.6619], ["O", 0.6827, 0.5635, 0.9052], ["Hf", 0.664, 0.6791, 0.9367], ["La", 0.0396, 0.0435, 0.7975], ["Hf", 0.5041, 0.4189, 0.7299], ["La", 0.4133, 0.6894, 0.8644], ["Hf", 0.0431, 0.6049, 0.8631], ["O", 0.5739, 0.4238, 0.8086], ["La", 0.1058, 0.327, 0.7326], ["O", 0.6691, 0.4393, 0.7016], ["N", 0.3356, 0.689, 0.9633], ["La", 0.2546, 0.9984, 0.857], ["O", 0.4934, 0.0123, 0.9665], ["O", 0.9967, 0.7341, 0.8347], ["O", 0.5106, 0.4908, 0.6353], ["O", 0.5154, 0.9941, 0.911], ["O", 0.1604, 0.3162, 0.6336], ["N", 0.4686, 0.2319, 0.7506], ["La", 0.1227, 0.102, 0.6674], ["O", 0.0336, 0.2386, 0.6884], ["La", 0.7994, 0.8593, 0.7379], ["La", 0.9034, 0.0917, 0.9381], ["O", 0.1689, 0.8278, 0.9661], ["La", 0.8154, 0.8669, 0.8657], ["La", 0.6715, 0.1941, 0.737], ["La", 0.3978, 0.716, 0.7334], ["O", 0.688, 0.3395, 0.6339], ["O", 0.622, 0.9494, 0.7476], ["O", 0.6263, 0.9205, 0.8524], ["O", 0.8134, 0.1894, 0.9659], ["O", 0.5708, 0.7256, 0.6981], ["O", 0.2098, 0.6041, 0.6935], ["Hf", 0.8759, 0.3598, 0.8107], ["O", 0.9966, 0.6662, 0.8998], ["O", 0.0571, 0.0451, 0.851], ["N", 0.6739, 0.8569, 0.9616], ["O", 0.4042, 0.723, 0.7981], ["La", 0.4988, 0.2224, 0.6667], ["O", 0.3155, 0.1569, 0.6325], ["La", 0.1754, 0.7335, 0.797], ["N", 0.6845, 0.8167, 0.6358], ["O", 0.8322, 0.4091, 0.8504], ["O", 0.9083, 0.371, 0.7252]]}, "definitions": "The barrier for holes is the channel's valence edge less the insulator's, and that for electrons is the insulator's conduction edge less the channel's. By our own rule, the glass's valence edge passes over one filled level for every 20 anions, which in oxides usually puts it 0.2 to 0.7 eV under the highest, and with nitrogen can put it further. Its conduction edge passes over up to as many empty levels that are spread over fewer than ten atoms.", "notes_on_the_results": {"caveats": ["Half or more of this design's stacks partly crystallised, so its mean barriers aren't those of a wholly amorphous insulator."]}, "run_times": ["r²SCAN and HSE06 on the channel's crystal (8 atoms): 8 s on 16 vCPUs (Intel Xeon).", "melt, quench and vibrations of the glass with PET-MAD, 6 runs (91 atoms): 1,690 to 2,629 s each on 4 vCPUs (AMD EPYC).", "r²SCAN relaxation of the glass in the DFT code, 6 runs (91 atoms): 607 to 926 s each on 16 vCPUs (AMD EPYC, Intel Xeon).", "levels of the glass in the DFT code, once with HSE06 and twice with dielectric-dependent PBE0, 6 runs (91 atoms): 350 to 591 s each on 16 vCPUs (AMD EPYC, Intel Xeon).", "melt and quench of the insulator on the channel with PET-MAD, 10 runs (268 atoms): 697 to 2,381 s each on 16 vCPUs (AMD EPYC, Intel Xeon).", "r²SCAN relaxation of the stack in the DFT code, 10 runs (364 atoms): 300 to 1,022 s each on 16 vCPUs (AMD EPYC)."]}